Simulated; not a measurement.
{"formula": "Cs2CuCl4", "space_group": "Pnma", "property": "sound speeds, the Debye temperature, and rough estimates of the thermal conductivity", "method": {"name": "Christoffel's equation for sound, starting from the crystal as relaxed in rVV10", "program": "VASP 6.6.1", "in_general": "The elastic constants, from strained cells in the ground state's own method, give the speeds and the Debye temperature. Cahill's model gives the conductivity of a glass, and Slack's formula a rough one for the crystal, with no scattering calculated and the anharmonicity guessed from Poisson's ratio. In our test on 51 measured crystals, with r²SCAN's elastic constants, Slack's was typically off by a factor of 2.6, either way. The ground state's own program gives the stresses. Our own scripts fit the elastic constants to them, and apply the published formulas."}, "values": {"longitudinal_sound_speed_of_a_polycrystal_in_km/s": null, "shear_sound_speed_of_a_polycrystal_in_km/s": null, "Debye_mean_of_the_sound_speeds_in_km/s": null, "highest_sound_speed_in_any_direction_in_km/s": null, "lowest_sound_speed_in_any_direction_in_km/s": null, "acoustic_impedance_of_a_polycrystal_in_MRayl": null, "Debye_temperature_from_the_elastic_constants_in_K": null, "least_lattice_thermal_conductivity_at_300_K_by_Cahill's_model_in_W/(m_K)": null, "lattice_thermal_conductivity_at_300_K_by_Slack's_formula_in_W/(m_K)": null}, "structure": {"cell": {"a": 9.697, "b": 7.499, "c": 12.229}, "sites": [["Cs", "4c", 0.0092, 0.25, 0.1687], ["Cs", "4c", 0.1323, 0.25, 0.606], ["Cu", "4c", 0.2298, 0.25, 0.9189], ["Cl", "4c", -0.001, 0.25, 0.8776], ["Cl", "4c", 0.3501, 0.25, 0.0792], ["Cl", "8d", 0.2062, 0.0201, 0.3571]], "relaxed_in": "rVV10", "starting_structure": "a measured one from the Crystallography Open Database"}, "notes_on_the_results": {"notes": ["Sound, from the elastic constants by VASP's rVV10: not settled. The energy jumps in a strained cell, as it does where the electrons end in another state, so the stresses give no reliable elastic constants."]}, "run_times": {"this_calculation": ["The learned potential PET-OMat, finite-difference Hessian to precondition DFT's relaxation, 7 runs (28 atoms): 11 to 13 s each on 4 vCPUs, summing to 83 s.", "VASP, rVV10 relaxation in a fixed cell for the elastic constants, 7 runs (28 atoms, 240 k-points, spin-polarised): from 51 min (3 steps) to 8.6 h (4 steps) on 32 vCPUs, summing to 25 h.", "VASP, rVV10 single point for the elastic constants (28 atoms, 240 k-points, spin-polarised): 29 min on 32 vCPUs (AMD EPYC).", "Together these used 813 vCPU-hours."]}}